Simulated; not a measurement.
{"formula": "YPSe3S", "space_group": "P-1", "property": "refractive index and optical absorption", "method": {"name": "r²SCAN+rVV10 by independent particles, moved to HSE06's gap, without excitons, local fields, phonons or spin–orbit coupling", "program": "dft", "known_error": "In our tests on 54 crystals with direct gaps over 1.2 eV, it missed the refractive index measured below the gap by 3% on average, while Abbe numbers were about a quarter too high, and absorption near the edge was often only half the measured."}, "notes": ["Local fields would lower the index and the absorption most for light polarised perpendicular to its layers. In our tests on four layered semiconductors, that index less the one within the layers was 0.2 to 0.6 too high, so a large birefringence may be half the real one, and a small one many times too small or of the wrong sign.", "The onsets share the error of HSE06's gap. In our tests on 150 semiconductors to which it gave 1 to 4 eV, HSE06 missed the measured gap by 0.3 eV on average, and was up to about 1 eV too narrow in ionic ones.", "Coordinates of k are in the reciprocal axes of the conventional cell.", "The remaining notes are on the crystal's structure and ground state.", "The gap in r²SCAN+rVV10 is typically 20 to 30% too narrow, by our tests."], "caution": "The crystal's structure or ground state is in some doubt; see the notes after the results.", "structure": {"cell": {"a": 6.664, "b": 6.819, "c": 7.162, "alpha": 84.92, "beta": 88.39, "gamma": 80.21}, "sites": [["Y", "2i", 0.2122, 0.1963, 0.0662], ["P", "2i", 0.3076, 0.7704, 0.7986], ["Se", "2i", 0.0753, 0.0421, 0.7341], ["Se", "2i", 0.1225, 0.533, 0.7679], ["Se", "2i", 0.4276, 0.2614, 0.3846], ["S", "2i", 0.3949, 0.7772, 0.0727]], "relaxed_in": "r²SCAN+rVV10", "starting_structure": "a calculated one from the Open Quantum Materials Database"}, "values": {"refractive_index_at_long_wavelengths": 2.46, "electronic_permittivity": 6.04, "refractive_index_at_589_nm": 2.66, "refractive_index_at_589_nm_by_polarisation": {"at 15° from c": 2.5, "at 10° from b": 2.69, "at 9° from a": 2.77}, "birefringence_at_long_wavelengths": 0.22, "birefringence_at_589_nm": 0.268, "abbe_number": null, "onset_of_direct_absorption_at_1_per_μm_eV": 2.27, "onset_above_band_gap_eV": 0.12, "onset_of_direct_absorption_at_10_per_μm_eV": 3.14, "direct_absorption_at_589_nm_per_μm": 0, "efficiency_of_an_ideal_solar_cell_0.5_μm_thick_by_direct_absorption_percent": 14.8}, "ground_state": {"method": "r²SCAN+rVV10", "program": "dft", "energy_above_hull_meV_per_atom": 15, "magnetic_order": "none"}, "notes_on_the_results": {"notes": ["Every transition is moved up by 0.56 eV, which makes the least direct gap 2.23 eV, as in HSE06. The band gap in HSE06 is 2.15 eV, and without phonons nothing is absorbed between the two.", "The transition across r²SCAN+rVV10's least direct gap, at a point near k = (0.1, −0.02, 0.34), is weak: its Kane energy 2|p|²/m is 0.23 eV, as a mean over polarisations. The first transition at that point whose mean Kane energy is 1 eV or more lies 2.39 eV higher.", "Some polarisation reaches 1 per μm at 2.23 eV, and at 2.66 eV all of them do, a spread of 0.43 eV. The first polarisation lies at 49° from b and the last at 32° from c, 86° apart.", "Up to 9 eV, the mean ε₂, smoothed by 0.1 eV, has a peak of 8.5 at 6.8 eV.", "The mean index rises by 0.1806 from 656 to 486 nm, for an Abbe number of 9.2, which doesn't count, since the crystal absorbs at or near those wavelengths.", "Sunlight (AM1.5G) offers 11.5 mA/cm² above the band gap of 2.15 eV, of which a film 500 nm thick on a mirror, with no reflection at its front, absorbs 8.7 by direct transitions. With only the radiative loss of a perfect absorber with that gap, a film's efficiency would be 14.8%.", "The remaining notes are on the crystal's structure and ground state.", "Another structure of this formula, one from OQMD in space group P-1 too but with its atoms arranged differently, lies 13 meV per atom below the crystal."]}, "run_times": {"this_property": ["HSE06 single point with band energies (12 atoms, 36 k-points, bands at 10 k-points): 29 s on 16 vCPUs (AMD EPYC).", "r²SCAN+rVV10 single point with independent-particle optics (12 atoms, 60 k-points, 138 bands, k·p interpolation between the k-points): 32 s on 16 vCPUs (AMD EPYC).", "r²SCAN+rVV10 single point with independent-particle optics (12 atoms, 60 k-points, 1 k-point for the optics, 32 empty bands): 16 s on 16 vCPUs (AMD EPYC).", "Together these used 21 vCPU-minutes."]}}